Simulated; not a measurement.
{"formula": "GaN", "space_group": "P6_3mc", "property": "point defect", "of": {"defect": "P on Ga's site"}, "method": {"name": "HSE06 supercell at one k-point, with the atoms relaxed from where r²SCAN left them after a search in PBEsol, and corrected for its size, with r²SCAN's changes of energy in a larger supercell of 140 atoms", "program": "VASP 6.6.1, with our DFT code for the band gap and the permittivities, and pydefect 0.10.1 for the correction", "known_error": "This sort of defect wasn't checked systematically, but donors' levels deeper than 0.1 eV were 0.3 eV from measured ones on average, and anion vacancies' 0.5 eV; those tests had no larger supercell and no relaxation in the hybrid. This method failed a later check on impurities of many sorts, though it would have passed without the cases in Ge. It missed 11 of 52 measured levels, and we allowed at most a fifth. With each missed one put at a band edge, it was off by 17% of the gap on average, and a guess of mid-gap by 24%. That leaves out 54 more, which it hadn't settled or hadn't been run for. Of the 33 in hosts other than Ge it missed 2, and was off by 9%, against that guess's 24%."}, "notes": ["Charges from +2 to 0 were calculated, in a supercell of 72 atoms whose images lie 9.5 Å apart. There, at one mean-value k-point, away from Γ, VASP relaxed eleven defect structures with PBEsol, and then, with r²SCAN, the best at each charge that the defect held. A relaxation stops, often at its first step in the second functional, once it is predicted to gain under 4 meV more in the first or 8 meV in the second, and that gain is counted. One that runs out of steps may have up to 50 meV left. The size correction (after Kumagai and Oba) uses a static permittivity of 9.6 to 10.6 by axis.", "Only the nearest neighbours are listed, so longer bonds may be left out.", "The remaining notes are on the crystal's structure and ground state.", "The gap in r²SCAN is typically 20 to 30% too narrow, by our tests."], "caution": "Some of these results are doubtful; see the notes after them.", "structure": {"cell": {"a": 3.183, "c": 5.183}, "sites": [["Ga", "2b", "1/3", "2/3", 0], ["N", "2b", "1/3", "2/3", 0.3768]], "relaxed_in": "r²SCAN", "starting_structure": "a calculated one from the Materials Project"}, "values": {"host_band_gap_eV": 3.2, "stable_charges": [2, 1, 0], "further_charges_may_be_stable": true, "transition_levels": [{"charges": "+2/+1", "above_valence_band_eV": 3.09, "below_conduction_band_eV": 0.11, "kind": "shallow donor"}, {"charges": "+1/0", "above_valence_band_eV": 3.17, "below_conduction_band_eV": 0.03, "kind": "shallow donor"}]}, "ground_state": {"method": "r²SCAN", "program": "our DFT code", "energy_above_hull_meV_per_atom": 0, "magnetic_order": "none"}, "notes_on_the_results": {"notes": ["VASP then relaxed the perfect cell and three of the defect's structures in HSE06, on the same lattice. The perfect cell's atoms hardly moved. The valence-band top is the perfect cell's highest level, moved by r²SCAN's step from its k-point to the true top, and the gap of 3.2 eV is HSE06's by our DFT code.", "With r²SCAN, VASP also relaxed the states that are stable or nearly so in a larger supercell, of 140 atoms whose images lie 12.2 Å apart, and corrected them likewise. That changed their energies by −0.16 eV at +2. HSE06 wasn't run in that cell, and its energies at those charges are given the same changes.", "As the Fermi level rises through the gap, the defect's charge goes from +2 to +1, then 0. (+2/+1) is shallow: no deeper state of its electron was found, and a hydrogen-like model with a calculated band mass of 0.19 free-electron masses binds it by roughly 0.11 eV. (+1/0) is shallow: no deeper state of its electron was found, and a hydrogen-like model with a calculated band mass of 0.19 free-electron masses binds it by roughly 0.027 eV. No negative state was found to be stable in the gap.", "Counting from the valence-band top, the study from r²SCAN's energies, in the same gap, has (+2/+1) shallow, about 0.11 eV from the conduction-band bottom by a hydrogen-like model; (+1/0) shallow, about 0.027 eV from the conduction-band bottom by a hydrogen-like model.", "At a charge of +2, it has 4 N at 1.69 Å, where Ga had 4 N at 1.95 Å.", "At a charge of 0 it can rearrange, but the best such structure that was found misses being stable by 0.79 eV where it comes nearest: it has 3 N at 1.78 Å, where Ga had 4 N at 1.95 Å (of which 1 N is now 2.87 Å away), and one N atom has moved 0.8 Å away from the defect's site.", "In HSE06 some of the charge is in a band at a charge of +1, so that state is left out.", "The defect's own relaxation in HSE06 gained 0.01 eV at +2 and 0.00 eV at 0.", "No run was made at a negative charge, since the search stops where PBEsol shows no level of the defect's own for more electrons, so such a state isn't ruled out.", "These further numbers aren't settled. A state at a charge of +1 isn't counted, since some of the charge is in a band. If it is counted, then by HSE06's own states, at +2, +1 and 0, (+2/+1) lies 0.39 eV inside the conduction band. The energy of so spread an electron depends on the cell. At its one k-point, the perfect crystal's lowest empty level lies 1.11 eV above the conduction-band bottom, and the electron gains up to 0.16 eV by exchange with itself.", "A shallow level's depth isn't the hybrid's own, since the model takes its mass and permittivity from the study in r²SCAN. HSE06 often makes so wide a gap too narrow, by a few tenths of an eV or, in the widest, by over 2 eV, so levels may lie further from one edge or both than is given, and one just inside the true gap may be missed.", "The functionals r²SCAN and HSE06 agree that this defect can turn positive (a donor level), and that it is stable at a charge of +2, +1 and 0. A level counts here however deep it is, and needn't dope the crystal. Further charges may be stable in each. Of the levels that can be compared, (+2/+1) differs most: r²SCAN and HSE06 make it shallow by the same hydrogen-like model, and differ by under 1% of the gap. These results aren't independent: the hybrid starts from r²SCAN's structures and spins and tries no other charge, and r²SCAN takes HSE06's band edges. The defect wasn't calculated in DD-RSH-CAM.", "Across a series of dopants on Ga's site in this crystal, r²SCAN, HSE06 and DD-RSH-CAM mostly agree on the trend of the levels that all three give as values. Among 13 dopants, 24 pairs of those levels have the same charges and lie at least 5% of the gap apart in some functional, and all three put 23 of these pairs in the same order. That leaves out any level that one of them doesn't settle, on which they may agree less. On whether a dopant can turn positive, negative, both or neither anywhere in the gap, they agree for 11 of the 13 whose stable charges all three give."]}, "run_times": {"this_property": ["Our DFT code, r²SCAN single point (4 atoms, 245 k-points): 5 s on 4 vCPUs (AMD EPYC).", "Our DFT code, HSE06 single point (4 atoms, 245 k-points): 9 s on 16 vCPUs (AMD EPYC).", "Our DFT code, r²SCAN single point with band energies (4 atoms, 486 k-points, bands at 4 k-points): 3 s on 4 vCPUs (AMD EPYC).", "Our DFT code, r²SCAN DFPT Γ-point phonons, permittivity and Born charges with their ground state (4 atoms, 486 k-points, further k-points of its own for the field's response): 17 s on 4 vCPUs (AMD EPYC).", "pydefect, finite-size charge corrections, 10 runs: 2 to 3 s each on 4 vCPUs (AMD EPYC), summing to 25 s.", "Its runs, timed or not, include those on the perfect crystal, and the semilocal search for the defect's structures."]}}